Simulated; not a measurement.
{"material": "amorphous Si₂₆Ti₁₂Ba₆Te₅₆ oxide", "family": "optical oxide films and glasses", "design": {"base": "Te", "second": "Ba", "second_percent": 6, "third": "Si", "third_percent": 26, "fourth": "Ti", "fourth_percent": 12}, "nominal_atomic_percent": {"Ba": 2.04, "O": 65.99, "Si": 8.84, "Te": 19.05, "Ti": 4.08}, "method": "One cell of this glass, which learned potentials quenched from the melt and DFT then relaxed. One cell's values scatter about the glass's. Springs kept the hot anions from pairing. So fast a quench leaves more disorder than a real glass has, and the composition may really crystallise or unmix. VASP then calculated the cells in r²SCAN+rVV10 at one k-point, without spin. A cell counts as relaxed if no force is over 0.15 eV/Å. A learned potential proposes how the ions follow a strain or a field, and directions in which it slides are pinned. That can leave one cell's modulus a fifth too high. The moduli are Voigt's averages, an upper bound. Neighbours are counted within 1.32 times the cation's usual distance to its three nearest anions, and their means are over the cations. The mean bond length averages each kind of bond's median. The formation energy is from the elements' crystals and molecules, whose runs had their own cutoff and k-meshes, with no correction. The electrons' responses are plain r²SCAN's. The spectrum is of independent electrons on a finer mesh, with the empty bands raised by HSE06's shift. Tauc's line is fitted where α is 30,000 to 200,000 per cm, and no gap is given where it ends well below the cells' lowest transitions. The index is at 633 nm, from ε∞ in a finite field, with that spectrum's dispersion.", "check_against_measurements": {"summary": "Against measurements on dense films and bulk glasses of oxides and oxynitrides, this method's mean error, and its root-mean-square error in a change, were: density 1% low and 5% (45 cases); Young's modulus 18% low and 21% (29 cases); index 1% high and 3% (34 cases); dielectric constant κ 3% low and 37% (76 cases); Tauc gap 13% low and 23% (31 cases, and 1 with no value). Over amorphous materials of all sorts, they were 1% high and 2% for 50 bond lengths, and 1% high and 13% for 53 coordination numbers. No formation energy or thermal conductivity was compared.", "properties": {"density": {"bar": "met", "least_change_taken_as_resolved": "12%"}, "Young's modulus": {"bar": "missed, with an error in a change of 21% (23% among films), against a bar of 11% and 64% for predicting no change", "least_change_taken_as_resolved": "26%"}, "refractive index": {"bar": "missed, with an error in a change of 4.1% among films, against a bar of 3.5% and 19% for predicting no change", "least_change_taken_as_resolved": "7%"}, "dielectric constant κ": {"bar": "missed, with an error in a change of 37% (45% among films), against a bar of 15% and 90% for predicting no change", "least_change_taken_as_resolved": "57%"}, "Tauc gap": {"bar": "missed, with an error in a change of 23%, against a bar of 9% and 39% for predicting no change", "least_change_taken_as_resolved": "26%"}, "mean bond length": {"bar": "missed, with an error in a change of 2.7% among films, against a bar of 2% and 22% for predicting no change", "least_change_taken_as_resolved": "4%"}, "mean coordination number": {"bar": "missed, with an error in a change of 13% (15% among films), against a bar of 10% and 69% for predicting no change", "least_change_taken_as_resolved": "17%"}}}, "atoms_in_the_cell": {"Ba": 2, "O": 66, "Si": 9, "Te": 19, "Ti": 4}, "density_g_per_cm3": 4.55, "youngs_modulus_gpa": 50.134, "mean_coordination": 4.441, "mean_bond_length_angstrom": 1.982, "formation_energy_ev_per_atom": -1.949, "bulk_modulus_gpa": 37.82, "shear_modulus_gpa": 19.598, "failures": [], "structure_from_the_learned_potential": {"cubic_cell_side_angstrom": 11.478, "positions_angstrom": {"Ba": [[5.595, 4.259, 3.945], [10.673, 3.665, 8.822]], "O": [[2.179, 2.564, 1.057], [8.703, 2.453, 2.936], [3.491, 8.449, 6.56], [1.086, 9.675, 6.246], [3.201, 11.095, 7.189], [6.334, 1.487, 3.595], [3.76, 3.627, 8.72], [7.53, 8.242, 6.067], [10.899, 6.976, 0.661], [10.215, 10.151, 8.529], [10.627, 1.679, 4.641], [2.48, 7.509, 1.583], [3.845, 5.657, 5.529], [8.098, 1.997, 5.655], [0.801, 10.17, 10.366], [0.476, 9.243, 1.397], [2.352, 10.978, 2.731], [7.532, 7.166, 3.51], [3.76, 4.664, 0.636], [4.696, 11.409, 1.177], [5.139, 3.596, 6.603], [4.847, 10.761, 3.787], [1.4, 7.529, 8.305], [3.789, 6.061, 7.906], [8.663, 10.738, 6.323], [1.915, 0.615, 5.03], [11.212, 10.469, 3.905], [5.499, 7.965, 8.579], [1.635, 4.778, 7.861], [5.515, 6.224, 1.896], [8.372, 4.658, 4.154], [2.339, 8.773, 4.037], [10.919, 4.265, 4.064], [7.446, 0.703, 1.361], [2.78, 4.162, 3.03], [6.453, 5.253, 8.246], [3.051, 9.822, 0.193], [10.348, 4.367, 0.15], [1.205, 5.048, 1.075], [0.594, 1.958, 10.197], [9.941, 10.758, 1.366], [9.753, 9.066, 10.927], [0.214, 7.026, 3.508], [5.182, 7.969, 4.589], [7.742, 9.313, 8.641], [5.508, 10.204, 9.958], [7.882, 6.73, 0.865], [8.276, 0.018, 10.366], [5.719, 10.335, 7.342], [9.725, 1.45, 7.984], [6.101, 1.426, 10.767], [9.787, 6.618, 5.345], [3.911, 1.936, 3.744], [8.532, 2.507, 11.263], [3.184, 0.939, 10.428], [6.31, 3.971, 0.878], [8.666, 11.468, 3.557], [2.398, 3.222, 5.719], [5.154, 0.856, 5.808], [8.1, 4.822, 10.293], [0.4, 5.683, 10.075], [8.886, 6.498, 7.978], [9.421, 4.123, 6.5], [5.495, 5.928, 10.676], [6.379, 8.785, 2.099], [4.998, 1.2, 8.344]], "Si": [[7.733, 1.165, 2.861], [5.279, 5.192, 0.613], [2.472, 4.112, 1.445], [6.84, 7.237, 1.962], [11.438, 5.556, 0.158], [7.613, 1.161, 11.302], [6.103, 9.454, 8.656], [4.992, 0.81, 4.216], [4.707, 0.129, 7.174]], "Te": [[4.835, 7.082, 6.607], [2.232, 9.418, 7.69], [3.869, 9.964, 2.176], [7.096, 6.384, 9.611], [10.219, 10.877, 10.265], [6.801, 8.851, 4.268], [10.468, 0.496, 2.998], [5.535, 3.145, 8.418], [1.574, 8.692, 11.396], [8.384, 4.265, 0.644], [10.074, 8.766, 1.323], [8.335, 5.7, 6.338], [8.159, 0.932, 7.213], [9.992, 5.833, 3.58], [2.039, 2.344, 4.104], [9.048, 9.061, 7.247], [2.113, 7.019, 3.368], [2.172, 6.056, 9.181], [1.572, 1.062, 11.436]], "Ti": [[9.429, 3.075, 4.756], [1.484, 10.416, 4.467], [4.785, 0.159, 10.852], [3.284, 4.396, 6.867]]}}, "structure_relaxed_by_dft": {"cubic_cell_side_angstrom": 11.529, "positions_angstrom": {"Ba": [[5.611, 4.289, 3.957], [10.715, 3.704, 8.828]], "O": [[2.266, 2.545, 1.089], [8.711, 2.506, 2.987], [3.501, 8.462, 6.573], [1.114, 9.72, 6.33], [3.241, 11.112, 7.142], [6.346, 1.492, 3.574], [3.751, 3.649, 8.749], [7.581, 8.31, 6.072], [11.012, 6.998, 0.612], [10.203, 10.175, 8.608], [10.646, 1.696, 4.626], [2.456, 7.481, 1.699], [3.896, 5.698, 5.548], [8.134, 1.991, 5.697], [0.754, 9.986, 10.378], [0.469, 9.245, 1.399], [2.357, 11.067, 2.798], [7.527, 7.18, 3.524], [3.794, 4.674, 0.608], [4.716, 11.421, 1.202], [5.133, 3.592, 6.637], [4.841, 10.818, 3.806], [1.476, 7.568, 8.353], [3.827, 6.083, 7.912], [8.709, 10.799, 6.375], [1.873, 0.671, 5.064], [11.259, 10.546, 3.997], [5.487, 8.015, 8.615], [1.662, 4.835, 7.867], [5.545, 6.222, 1.882], [8.39, 4.693, 4.201], [2.264, 8.84, 4.057], [10.932, 4.302, 4.139], [7.543, 0.746, 1.361], [2.811, 4.191, 3.02], [6.502, 5.296, 8.267], [2.976, 9.866, 0.28], [10.384, 4.404, 0.075], [1.212, 5.002, 1.02], [0.746, 2.14, 10.208], [9.975, 10.706, 1.497], [9.73, 9.094, 11.046], [0.158, 7.073, 3.521], [5.196, 8.025, 4.606], [7.759, 9.335, 8.656], [5.541, 10.241, 10.021], [7.907, 6.751, 0.862], [8.399, 0.027, 10.423], [5.756, 10.406, 7.403], [9.867, 1.473, 7.908], [6.173, 1.379, 10.802], [9.794, 6.637, 5.389], [3.926, 1.954, 3.806], [8.579, 2.541, 11.268], [3.252, 0.947, 10.497], [6.362, 3.99, 0.821], [8.693, 0.025, 3.591], [2.407, 3.293, 5.704], [5.231, 0.849, 5.825], [8.132, 4.863, 10.308], [0.442, 5.703, 10.077], [8.884, 6.583, 7.989], [9.364, 4.161, 6.563], [5.519, 5.96, 10.697], [6.386, 8.803, 2.107], [4.98, 1.231, 8.347]], "Si": [[7.771, 1.199, 2.88], [5.314, 5.206, 0.583], [2.511, 4.129, 1.431], [6.857, 7.254, 1.959], [11.512, 5.559, 0.11], [7.7, 1.162, 11.34], [6.122, 9.495, 8.702], [5.024, 0.818, 4.235], [4.738, 0.133, 7.182]], "Te": [[4.86, 7.116, 6.623], [2.299, 9.447, 7.73], [3.831, 10.027, 2.217], [7.111, 6.417, 9.637], [10.311, 10.834, 10.337], [6.808, 8.879, 4.249], [10.494, 0.459, 3.033], [5.51, 3.144, 8.443], [1.586, 8.642, 11.492], [8.43, 4.293, 0.588], [10.132, 8.747, 1.361], [8.327, 5.747, 6.374], [8.26, 0.948, 7.255], [9.993, 5.851, 3.637], [2.063, 2.373, 4.116], [9.051, 9.098, 7.259], [2.054, 7.065, 3.477], [2.21, 6.075, 9.213], [1.62, 1.155, 11.445]], "Ti": [[9.45, 3.089, 4.779], [1.473, 10.493, 4.564], [4.844, 0.142, 10.937], [3.296, 4.439, 6.886]]}}, "run_times": ["melt and quench on the learned potential PET-MAD-S 1.6 (with VASP's single points, to correct its pressure), 6 runs (97 to 100 atoms): 4,916 to 11,024 s each on 4 vCPUs (AMD EPYC, Intel Xeon).", "r²SCAN+rVV10 relaxation in VASP, 6 runs (97 to 100 atoms): 637 to 5,976 s each on 16 vCPUs (AMD EPYC).", "r²SCAN response to a field in VASP, 4 runs (100 atoms): 1,182 to 2,744 s each on 16 vCPUs (AMD EPYC, Intel Xeon).", "r²SCAN+rVV10 force constants in VASP, 4 runs (100 atoms): 465 to 1,491 s each on 16 vCPUs (AMD EPYC, Intel Xeon).", "r²SCAN+rVV10 elastic constants in VASP, 6 runs (97 to 100 atoms): 882 to 1,397 s each on 16 vCPUs (AMD EPYC, Intel Xeon).", "HSE06 levels in VASP, 4 runs (100 atoms): 188 to 438 s each on 16 vCPUs (AMD EPYC, Intel Xeon).", "r²SCAN optical spectrum in VASP, 4 runs (100 atoms): 722 to 841 s each on 16 vCPUs (AMD EPYC, Intel Xeon)."]}